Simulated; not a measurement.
{"formula": "KFe(CO3)(PO4)", "space_group": "P2_1", "property": "relaxed structure and formation energy", "method": {"name": "r²SCAN+U (U = 2.5 eV on Fe)", "program": "dft", "known_error": "On oxides and halides with a U in our tests, it missed measured formation enthalpies by 0.03 eV per atom and volumes by 1% on average. Its competing phases and elements may have used any of our builds. Put on one zero, their energies agreed within 0.13 meV per atom in nine of ten, but about one magnetic run in fifty ended in another state."}, "notes": ["DFT took every step of the relaxation. No distortion of lower symmetry was looked for, except any that an order of spins or orbitals brings, so the crystal may be unstable against one.", "The hull is built from a list of measured and predicted phases of these elements, in the same method. Most of those were relaxed by a learned potential and then loosely by DFT, which in a few left the potential's cell as it was.", "The energies of the metals with a U, and of O₂, F₂ and Cl₂, each have a shift that is fitted to measured formation enthalpies.", "A label such as O1 counts that element's sites, in the structure's order.", "The formation energy is relative to bcc K, Fe's fitted energy, graphite, black P (measured enthalpies usually start from red P or else from white P, which lies higher) and O₂'s fitted energy.", "Its gap is called direct or indirect in the zone of the magnetic cell, which is twice as large as the crystal's primitive cell and folds its bands.", "In our tests on oxides, the gap in r²SCAN with a U missed measured ones by 0.5 eV on average, and was about as often too wide as too narrow.", "r²SCAN+U can choose the wrong magnetic order, or give one to a crystal that really has none."], "caution": "Some of these results are doubtful; see the notes after them.", "structure": {"cell": {"a": 5.17, "b": 6.394, "c": 10.278, "beta": 91.71}, "sites": [["K", "2a", 0.244, 0, 0.2697], ["Fe", "2a", 0.2081, 0.8833, 0.8697], ["C", "2a", 0.2853, 0.8758, 0.632], ["P", "2a", 0.2822, 0.3775, 0.9394], ["O", "2a", 0.0578, 0.872, 0.6796], ["O", "2a", 0.1326, 0.3735, 0.0662], ["O", "2a", 0.2155, 0.1889, 0.8537], ["O", "2a", 0.2208, 0.5698, 0.8553], ["O", "2a", 0.3253, 0.8757, 0.5141], ["O", "2a", 0.4246, 0.8788, 0.0239], ["O", "2a", 0.4686, 0.8778, 0.7201]], "relaxed_in": "r²SCAN+U (U = 2.5 eV on Fe)", "before_relaxation": {"source": "a calculated one from the Materials Project", "space_group": "P2_1", "cell": {"a": 5.446, "b": 6.439, "c": 10.031, "beta": 91.26}, "sites": [["K", "2a", 0.2471, 0, 0.2585], ["Fe", "2a", 0.2197, 0.8528, 0.8624], ["C", "2a", 0.2796, 0.8235, 0.6101], ["P", "2a", 0.273, 0.3462, 0.9398], ["O", "2a", 0.0629, 0.8317, 0.6605], ["O", "2a", 0.107, 0.3406, 0.0629], ["O", "2a", 0.2219, 0.1561, 0.8493], ["O", "2a", 0.2251, 0.5387, 0.8506], ["O", "2a", 0.3159, 0.7988, 0.4879], ["O", "2a", 0.4529, 0.8451, 0.0127], ["O", "2a", 0.4586, 0.84, 0.6974]]}}, "values": {"formation_energy_eV_per_atom": -1.914, "energy_above_hull_meV_per_atom": 85, "band_gap_eV": 0.4, "gap_is_direct": false, "least_direct_gap_eV": 0.43, "density_g_per_cm3": 2.44, "volume_Å3_per_atom": 15.44, "magnetic_order": "antiferromagnetic", "kind_of_order_is_decided_in_this_method": true, "net_moment_μB_per_formula_unit": 0.0, "dimensions_of_bonding": 3, "is_polar": true, "nearest_neighbours_Å": {"C–O": 1.24, "P–O": 1.53, "Fe–O": 1.9, "K–O": 2.66}, "neighbours": {"K": "8 O at 2.66 to 3.32 Å [1 more O at 3.69 Å]", "Fe": "6 O at 1.90 to 2.08 Å [FeO₆ octahedron, angles 62 to 104°]", "C": "3 O (1 at 1.24 and 2 at 1.29 Å)", "P": "4 O (2 at 1.53, 1 at 1.54 and 1 at 1.55 Å)", "O1 and O7": "1 C at 1.29 Å, 1 Fe at 2.07 to 2.08 Å (C–O–Fe 92°) and 1 K at 2.84 to 2.90 Å", "O2": "1 P at 1.54 Å and 1 Fe at 1.90 Å (P–O–Fe 142°)", "O3": "1 P at 1.53 Å, 1 Fe at 1.96 Å (P–O–Fe 138°) and 1 K at 3.32 Å", "O4": "1 P at 1.53 Å, 1 Fe at 2.01 Å (P–O–Fe 140°) and 2 K at 2.73 and 3.12 Å", "O5": "1 C at 1.24 Å and 1 K at 2.66 Å", "O6": "1 P at 1.55 Å, 1 Fe at 1.91 Å (P–O–Fe 138°) and 1 K at 2.83 Å"}, "shortest_distances_of_other_pairs_Å": {"K–P": 3.4, "K–C": 3.55, "K–Fe": 3.65}, "lowest_mixture_of_other_formulas": [{"formula": "KFeP2O7", "space_group": "P2_1/c", "share_of_atoms": 0.5, "formation_energy_eV_per_atom": -2.406, "structure_is_from": "the Materials Project"}, {"formula": "KFe(CO3)2", "space_group": "R-3", "share_of_atoms": 0.455, "formation_energy_eV_per_atom": -1.751, "structure_is_from": "Alexandria"}, {"formula": "O2", "share_of_atoms": 0.045}], "energy_above_that_mixture_meV_per_atom": 85, "lower_form_from_a_second_start": {"space_group": "P-1", "cell": {"a": 4.967, "b": 6.263, "c": 9.486, "alpha": 86.5, "beta": 80.21, "gamma": 86.57}, "sites": [["K", "2i", 0.1079, 0.2928, 0.3108], ["Fe", "2i", 0.2592, 0.2478, 0.8548], ["C", "2i", 0.4613, 0.2363, 0.6003], ["P", "2i", 0.3037, 0.74, 0.936], ["O", "2i", 0.1095, 0.6745, 0.0749], ["O", "2i", 0.1901, 0.9397, 0.8607], ["O", "2i", 0.2036, 0.2795, 0.6427], ["O", "2i", 0.3413, 0.5612, 0.8304], ["O", "2i", 0.4064, 0.8074, 0.2937], ["O", "2i", 0.4138, 0.2191, 0.0259], ["O", "2i", 0.4269, 0.7627, 0.5263]]}}, "notes_on_the_results": {"notes": ["The crystal's relaxation moved far from the starting structure.", "Through its 6 O, Fe shares an edge with 1 C, and corners with 4 P. Through its 3 O, C shares an edge with 1 Fe. Through its 4 O, P shares corners with 4 Fe. That count leaves out K.", "Started from a learned potential's guess instead, DFT relaxes the crystal into another form, with space group P-1 and 13.18 Å³ per atom, which is 18 meV per atom lower, and which the energy above the hull doesn't count. That form is antiferromagnetic, with moments of up to 3.74 μB within atomic spheres.", "Neighbours in that form: K has 10 O at 2.87 to 3.30 Å [1 more O at 3.61 Å]. Fe has 6 O at 1.89 to 2.07 Å [FeO₆ octahedron, angles 64 to 102°]. C has 3 O (1 at 1.23, 1 at 1.29 and 1 at 1.30 Å). P has 4 O (2 at 1.53, 1 at 1.54 and 1 at 1.55 Å). O1, O2 and O6 have 1 P at 1.53 to 1.55 Å, 1 Fe at 1.89 to 1.98 Å (P–O–Fe 132 to 135°) and 1 K at 2.89 to 3.17 Å. O3 has 1 C at 1.29 Å, 1 Fe at 2.07 Å (C–O–Fe 91°) and 2 K at 3.03 and 3.26 Å. O4 has 1 P at 1.53 Å, 1 Fe at 2.02 Å (P–O–Fe 132°) and 2 K at 2.87 and 3.00 Å. O5 has 1 C at 1.30 Å, 1 Fe at 2.01 Å (C–O–Fe 93°) and 1 K at 3.30 Å. O7 has 1 C at 1.23 Å and 2 K at 2.87 and 2.98 Å. The shortest K–P distance is 3.38 Å, K–C 3.49 Å and K–Fe 3.72 Å.", "The other values and the later notes are of the crystal, and not of that form.", "Another structure of this formula, one from the Materials Project in space group P2_1 too, with much the same sites but 12% smaller in volume, lies 10 meV per atom below the crystal. That structure has a formation energy of −1.923 eV per atom and 13.6 Å³ per atom, and is listed with 22 atoms in its primitive cell. On its own mesh of k-points, that structure's gap is 0.2 eV in r²SCAN+U (a full calculation may find another magnetic order, and a gap that differs by about 1 eV).", "Occupations of the d shells' natural orbitals, out of 1 for each spin, with U = 2.5 eV on Fe: Fe, majority 1.00 × 2, 0.99 × 2, 0.92 and minority 0.26, 0.25, 0.12, 0.09 × 2.", "The electrons with a U may settle in several states, and this is the lowest that a search found in this cell."]}, "run_times": {"relaxation_and_ground_state": ["The learned potential PET-OMat, first guess at the structure, which DFT may not use (22 atoms): 9 s on 4 vCPUs (Intel Xeon).", "r²SCAN+U single point, 8 runs (22 atoms): from 42 s to 64 s (both of those: 30 k-points, spin-polarised) on 4 vCPUs (Intel Xeon), summing to 7.2 min.", "r²SCAN+U single point, 97 runs: from 7 s (22 atoms, 108 k-points, spin-polarised, light settings) to 2.4 min (44 atoms, 72 k-points, spin-polarised) on 16 vCPUs, summing to 52 min.", "r²SCAN+U search for the lowest filling of the orbitals, 4 runs (spin-polarised, light settings): from 82 s to 93 s (both of those: 22 atoms, 8 k-points) on 4 vCPUs (Intel Xeon), summing to 5.9 min.", "r²SCAN+U search for the lowest filling of the orbitals (44 atoms, 6 k-points, spin-polarised, light settings): 26 s on 16 vCPUs (Intel Xeon).", "r²SCAN+U relaxation, 12 runs: from 16 s (22 atoms, 75 k-points, 11 steps) to 2.0 min (44 atoms, 36 k-points, spin-polarised, 7 steps) on 16 vCPUs, summing to 10 min.", "r²SCAN+U single point with band energies, 2 runs (44 atoms, 60 k-points, spin-polarised): 3.6 min (bands at 59 k-points) and 5.0 min (bands at 132 k-points) on 16 vCPUs (Intel Xeon).", "Together these used 20 vCPU-hours."]}}